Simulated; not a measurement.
{"formula": "Ca2Pd3GaSi4", "space_group": "P-4m2", "property": "surface energy and work function", "of": {"face": "(1 0 0)", "terminations": ["CaPd2Si2, with CaPdGaSi2 at 2.05 Å beneath it as cut", "CaPdGaSi2, with CaPd2Si2 at 2.05 Å beneath it as cut"]}, "method": {"name": "r²SCAN on a slab", "program": "dft", "known_error": "In our r²SCAN tests, work functions were 0.2 eV too low on average and up to 0.7 (37 faces of 16 crystals), and five elements' mean surface energies within 21% of measurement; compounds' are untested."}, "notes": ["The surface stress is rough: in our test on one face of a metal, it went from 0.8 to 1.9 N/m with the mesh and the thickness.", "The cut breaks 14.0 Ca–Si (3.13 to 3.29 Å), 11.7 Ca–Pd (3.16 to 3.34 Å), 7.0 Pd–Si (2.44 to 2.53 Å), 4.7 Pd–Ga (2.90 Å), 2.3 Ca–Ga (3.34 Å) and 2.3 Ga–Si (2.53 Å) bonds per nm², for the two new faces together.", "The slab's two sides differ, so its energy and stress are their means, and any pair of numbers is in the order of the terminations.", "The slab is bare and stoichiometric. A learned potential (PET-OMat) chose its cut and starting positions, from which r²SCAN relaxed it, with its middle held. A reconstruction may have been missed, and no other thickness was tried."], "structure": {"cell": {"a": 4.106, "c": 10.403}, "sites": [["Ca", "2g", 0, 0.5, 0.2529], ["Pd", "1a", 0, 0, 0], ["Pd", "2g", 0, 0.5, 0.6264], ["Ga", "1b", 0.5, 0.5, 0], ["Si", "1c", 0.5, 0.5, 0.5], ["Si", "1d", 0, 0, 0.5], ["Si", "2g", 0, 0.5, 0.8583]], "relaxed_in": "r²SCAN", "starting_structure": "a calculated one from the Alexandria database", "slab": {"atoms": 30, "thickness_A": 12.3, "surface_cell": {"a": 4.11, "b": 10.4, "gamma": 90.0}}}, "values": {"mean_surface_energy_J_per_m2": 1.14, "work_function_eV": [4.12, 4.09], "mean_tensile_surface_stress_averaged_over_directions_N_per_m": 1.9, "outer_atoms_move_out_from_slab_middle_A": [{"Ca": -0.05, "Pd": {"least": -0.29, "greatest": 0.07}, "Si": {"least": 0.02, "greatest": 0.14}}, {"Ca": 0.0, "Pd": 0.04, "Ga": 0.12, "Si": -0.05}]}, "ground_state": {"method": "r²SCAN", "program": "dft", "energy_above_hull_meV_per_atom": 29, "magnetic_order": "none"}, "run_times": {"this_property": ["The learned potential PET-OMat, first guess at the structure, which DFT may not use (10 atoms): 15 s on 4 vCPUs (AMD EPYC).", "The learned potential PET-OMat, screening and relaxations of candidate slabs, 3 runs (at most 112 atoms): from 25 s (1 face) to 6.1 min (13 faces) on 16 vCPUs (AMD EPYC), summing to 7.0 min.", "r²SCAN relaxation in a fixed cell, 4 runs (cell with vacuum): from 13 s (10 atoms, 81 k-points, 4 steps) to 2.5 min (50 atoms, 28 k-points, 6 steps) on 16 vCPUs, summing to 3.7 min.", "r²SCAN single point, 7 runs: from 15 s (10 atoms, 1,344 k-points) to 64 s (10 atoms, 1,300 k-points) on 16 vCPUs, summing to 4.3 min.", "r²SCAN single point (10 atoms, 196 k-points, cell with vacuum): 75 s on 4 vCPUs (Intel Xeon).", "Together these used 4.1 vCPU-hours.", "These runs were for 4 cuts of its faces together."]}}